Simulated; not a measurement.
{"formula": "V6AuSn", "space_group": "Amm2", "property": "orbital make-up of the electronic states", "method": {"name": "r²SCAN, with Löwdin's projections of the states", "program": "our DFT code", "known_error": "In our tests on 61 crystals, our DFT code and VASP agreed within 0.05 eV on a centre and 1 point on a share nine times in ten, but another choice of orbitals often changes a share by 10 to 60% of itself, and typically moves a centre by 0.1 eV, or by 0.3 for an early metal's d and 0.7 for a metal's p."}, "notes": ["Our DFT code projects the states on free atoms' orbitals, made orthogonal by Löwdin's method, and our own script averages over energy, so counts and shares are approximate.", "A shell's centre is the mean energy of the middle 80% of its filled states, over all its element's atoms, and its marks are the means around their 10% and 90% points. Its count includes its share of the bonds, so a formally empty shell has one too.", "Energies are from the Fermi level, and states are counted down to −12 eV, or −17 for V 3d, Sn 5s and Sn 5p. A shell may have gaps between its marks, so its centre is a mean and needn't be a level. Weight in a distant band can pull a mark far out, and the centre too.", "Densities of states are of both spins, and are converged to about 5%, except beside narrow peaks and in dips. Those at the Fermi level are averaged over about 0.1 eV, so beside a steep edge they take in its tail.", "The rest of the states lies in shells that aren't named, such as most elements' outer s, or in no orbital, as between the atoms. Most metals' empty p shells aren't projected on, so their neighbours' counts and shares take in part of that weight.", "These states are calculated without spin–orbit coupling, which would split Au 5d and Sn 5p.", "The remaining notes are on the crystal's structure and ground state.", "r²SCAN can give a metal moments that are too large, or that the real one lacks, and can choose the wrong order.", "r²SCAN's large moments on V made several metals' volumes over 5% too large in our tests."], "caution": "The crystal's structure or ground state is in some doubt; see the notes after the results.", "values": {"filled_shells": {"V 3d": {"electrons_per_atom": 4.0, "centre_eV": -1.65, "lower_mark_eV": -3.9, "upper_mark_eV": -0.5}, "Au 5d": {"electrons_per_atom": 9.5, "centre_eV": -5.39, "lower_mark_eV": -5.7, "upper_mark_eV": -3.6}, "Sn 5s": {"electrons_per_atom": 1.4, "centre_eV": -8.6, "lower_mark_eV": -9.5, "upper_mark_eV": -4.8}, "Sn 5p": {"electrons_per_atom": 3.3, "centre_eV": -3.44, "lower_mark_eV": -5.9, "upper_mark_eV": -1.3}}, "states_at_the_fermi_level_per_eV_per_atom": 0.63, "mean_states_per_eV_per_atom_in_ranges_from_the_fermi_level": {"−1.5 to 0 eV": 1.14, "−0.3 to 0 eV": 0.67, "0 to 0.3 eV": 0.74, "0 to 1.5 eV": 1.02}, "shares_at_the_fermi_level_percent": {"V 3d": 83, "Au 5d": 2, "Sn 5p": 2, "the rest": 13}, "states_at_the_fermi_level_per_eV_per_atom_of_its_element": {"V 3d": 0.69, "Au 5d": 0.12, "Sn 5s": 0.013, "Sn 5p": 0.093}}, "structure": {"cell": {"a": 4.425, "b": 5.919, "c": 9.284}, "sites": [["V", "2a", 0, 0, 0], ["V", "2b", 0.5, 0, 0.2587], ["V", "4d", 0, 0.2391, 0.2244], ["V", "4e", 0.5, 0.2427, 0.0358], ["Au", "2a", 0, 0, 0.4716], ["Sn", "2b", 0.5, 0, 0.7869]], "relaxed_in": "r²SCAN", "starting_structure": "a calculated one from the Alexandria database"}, "ground_state": {"method": "r²SCAN", "program": "our DFT code", "energy_above_hull_meV_per_atom": 45, "magnetic_order": "antiferromagnetic"}, "notes_on_the_results": {"notes": ["Within 1.5 eV of the Fermi level the density of states, per eV and atom and averaged over about 0.1 eV, is highest (1.87) at −1.10 eV. It stays above half of that from −2.03 to −0.83 eV, which reaches beyond those 1.5 eV. Within 1.5 eV of the Fermi level it is lowest (0.59) at +0.10 eV.", "The remaining notes are on the crystal's structure and ground state.", "The crystal's relaxation moved far from the starting structure.", "Against the structure on which the magnetic orders were first compared, the lowest one's relaxation strains the crystal by up to 4.5% and shifts atoms by up to 0.20 Å."]}, "run_times": {"this_property": ["Our DFT code, r²SCAN single point with density of states (16 atoms, 192 k-points, 1,155-point k-mesh for the density of states, spin-polarised): 9.5 min on 16 vCPUs (Intel Xeon)."]}}